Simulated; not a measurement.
{"formula": "Tb3Ir4Ge13", "space_group": "Pm-3n", "property": "Bader charges", "method": {"name": "r²SCAN, with Bader's analysis of the density", "program": "our DFT code", "known_error": "In our tests on ten compounds of lanthanides with 4f in the core, our DFT code's charge on the lanthanide was 0.03 to 0.08 e higher than VASP's, and no other element's differed by more."}, "notes": ["Sites are numbered by element in the order of the structure's list, and are given only where an element's atoms differ by 0.05 e or more.", "A Bader charge is not an oxidation state: in a salt it's usually smaller, and in an alloy it also counts how the atoms share the space.", "Our own script averages the atoms' charges, and gives any maximum of the density on a bond between two like atoms of a non-metal or metalloid to those atoms.", "Electrons between the atoms, as in an electride, count as an atom's unless the density has a maximum there.", "The values leave out spin–orbit coupling.", "The remaining notes are on the crystal's structure and ground state.", "Tb is calculated as trivalent, with its 4f electrons held in the core, so their moment and levels are left out. Its PAW file is pslibrary's, regenerated with an added f projector that was set by agreement with VASP.", "The ground state's values with spin–orbit coupling are our DFT code's without it, plus the changes that VASP finds in r²SCAN, since our DFT code can't add it with our PAW files that hold 4f electrons in the core."], "structure": {"cell": {"a": 8.989}, "sites": [["Tb", "6c", 0.25, 0, 0.5], ["Ir", "8e", 0.25, 0.25, 0.25], ["Ge", "2a", 0, 0, 0], ["Ge", "24k", 0, 0.1445, 0.3057]], "relaxed_in": "r²SCAN", "starting_structure": "a calculated one from the Materials Project"}, "values": {"mean_charges_e": {"Tb": 1.65, "Ir": -1.16, "Ge": -0.02}, "charges_of_unlike_sites_e": {"Ge1": -0.17, "Ge2": -0.01}, "mean_basin_volumes_Å3": {"Tb": 16.1, "Ir": 20.6, "Ge": 17.9}}, "ground_state": {"method": "r²SCAN", "program": "our DFT code", "energy_above_hull_meV_per_atom": 59, "magnetic_order_without_4f_moments": "none"}, "run_times": {"this_property": ["Our DFT code, r²SCAN single point with Bader charges (40 atoms, 128 k-points): 73 s on 16 vCPUs (Intel Xeon)."]}}